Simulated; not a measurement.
{"formula": "Pd2Pt3Ga", "space_group": "C2/m", "property": "orbital make-up of the electronic states", "method": {"name": "r²SCAN, with Löwdin's projections of the states", "program": "our DFT code", "known_error": "In our tests on 61 crystals, our DFT code and VASP agreed within 0.05 eV on a centre and 1 point on a share nine times in ten, but another choice of orbitals often changes a share by 10 to 60% of itself, and typically moves a centre by 0.1 eV, or by 0.3 for an early metal's d and 0.7 for a metal's p."}, "notes": ["Our DFT code projects the states on free atoms' orbitals, made orthogonal by Löwdin's method, and our own script averages over energy, so counts and shares are approximate.", "A shell's centre is the mean energy of the middle 80% of its filled states, over all its element's atoms, and its marks are the means around their 10% and 90% points. Its count includes its share of the bonds, so a formally empty shell has one too.", "Energies are from the Fermi level, and states are counted down to −12 eV, or −17 for Ga 4s and Ga 4p. A shell may have gaps between its marks, so its centre is a mean and needn't be a level. Weight in a distant band can pull a mark far out, and the centre too.", "Densities of states are of both spins, and are converged to about 5%, except beside narrow peaks and in dips. Those at the Fermi level are averaged over about 0.1 eV, so beside a steep edge they take in its tail.", "The rest of the states lies in shells that aren't named, such as most elements' outer s, or in no orbital, as between the atoms. Most metals' empty p shells aren't projected on, so their neighbours' counts and shares take in part of that weight.", "These states are calculated without spin–orbit coupling, which would split Pt 5d."], "values": {"filled_shells": {"Pd 4d": {"electrons_per_atom": 9.3, "centre_eV": -2.6, "lower_mark_eV": -5.0, "upper_mark_eV": -0.6}, "Pt 5d": {"electrons_per_atom": 9.0, "centre_eV": -3.37, "lower_mark_eV": -5.8, "upper_mark_eV": -0.8}, "Ga 4s": {"electrons_per_atom": 1.1, "centre_eV": -7.73, "lower_mark_eV": -10.5, "upper_mark_eV": -1.9}, "Ga 4p": {"electrons_per_atom": 2.1, "centre_eV": -5.14, "lower_mark_eV": -8.6, "upper_mark_eV": -1.6}}, "states_at_the_fermi_level_per_eV_per_atom": 0.98, "mean_states_per_eV_per_atom_in_ranges_from_the_fermi_level": {"−1.5 to 0 eV": 1.23, "−0.3 to 0 eV": 1.12, "0 to 0.3 eV": 0.62, "0 to 1.5 eV": 0.42}, "shares_at_the_fermi_level_percent": {"Pt 5d": 51, "Pd 4d": 40, "Ga 4p": 2, "Ga 4s": 1, "the rest": 6}, "states_at_the_fermi_level_per_eV_per_atom_of_its_element": {"Pd 4d": 1.16, "Pt 5d": 1.0, "Ga 4s": 0.087, "Ga 4p": 0.13}}, "structure": {"cell": {"a": 4.864, "b": 8.434, "c": 8.916, "beta": 100.49}, "sites": [["Pd", "2a", 0, 0, 0], ["Pd", "2d", 0, 0.5, 0.5], ["Pd", "4g", 0, 0.3341, 0], ["Pt", "4i", 0.2376, 0, 0.7393], ["Pt", "8j", 0.2489, 0.1713, 0.2605], ["Ga", "4h", 0, 0.1671, 0.5]], "relaxed_in": "r²SCAN", "starting_structure": "a calculated one from the Alexandria database"}, "ground_state": {"method": "r²SCAN", "program": "our DFT code", "energy_above_hull_meV_per_atom": 70, "magnetic_order": "none"}, "notes_on_the_results": {"notes": ["Within 1.5 eV of the Fermi level the density of states, per eV and atom and averaged over about 0.1 eV, is highest (1.71) at the lower end of that range. Within 1.5 eV of the Fermi level it is lowest (0.30) at +1.45 eV."]}, "run_times": {"this_property": ["Our DFT code, r²SCAN single point with density of states (12 atoms, 324 k-points, 2,048-point k-mesh for the density of states): 2.1 min on 16 vCPUs (Intel Xeon)."]}}